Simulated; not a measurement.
{"subject": "A step of wet etching: the Si–O bond of Si(OH)₂F–OSiH₃, attacked in water by OH⁻, with 6 further water molecules", "context": "The cluster is a free molecule that stands for one site of SiO₂, with no lattice to hold it. The etchant is met in TMAH, KOH and ammonia baths. Clusters and etchants are crossed systematically, so this needn't be a workable etch, and one step's rate isn't a film's etch rate.", "cluster_smiles": "O[Si:1](O)(F)[O:2][SiH3]", "etchant_smiles": "[OH-:3]", "numbered_atoms": "1 is the centre, 2 leaves it, and 3 or an atom like it attacks. Protons on N, O, S and halogens are free to move, so the names are of the starting forms.", "total_charge": -1, "method": {"search": "A learned potential (OrbMol-v2), with a correction for the solvent that we fitted to DFT, searched at random for the complexes, intermediates and saddles, with protons passing directly or by way of the other molecules. It kept only paths on which the named etchant breaks the named bond, though a water may bind the centre too, and which leave the cluster's other bonds whole. So an attack by another of the molecules, on another bond or on a capping group may be faster. Most of that search ran on a quicker network that we taught to copy the potential, which then refined the lowest. All structures are closed shells, so no path by way of radicals, or of the solid's own electrons and holes, was searched.", "structures_and_vibrations": "B3LYP-D4 in PySCF, in a C-PCM continuum of water with SMD's radii (but at least 2 Å for metals), then converged the lowest candidates, followed each saddle downhill to both its ends by relaxations in short steps, and gave the vibrations, by differences of its forces. Its basis is def2-SVP on H to F, and def2-TZVP on heavier atoms without the main groups' f functions, with diffuse functions on N, chalcogens and halogens. Every structure, vibration and energy here is from DFT or beyond. ", "energies": "Final energies are single points by PySCF, in the def2-TZVPD basis with density fitting, in SMD's continuum of water at 25 °C, with SMD18's radii for Br and I and at least 2 Å for each metal. Elements past Kr have def2's scalar-relativistic core potentials, and there is no other relativity, no spin–orbit coupling and no counterpoise correction. The second continuum is C-PCM, with 1.2 times the van der Waals radii (1.32 Å for H, and at least 2.4 Å for metals) and no surface tensions. The values in a vacuum are on the same structures. There most ions with two or more negative charges don't bind their last electrons, which only the basis holds in. CCSD(T) is a composite estimate of its basis limit in a vacuum, with ωB97M-V's solvation energy added: Hartree–Fock in quadruple zeta, MP2's correlation extrapolated from triple and quadruple zeta (both by PySCF), and Psi4's DLPNO-CCSD(T) less its local MP2 in triple zeta, with its normal cut-offs, but for a tight one on pairs and looser ones on triples. The bases are jun-cc-pV(n+d)Z for H, B to F and Al to Cl, cc-pwCVnZ for the d block, and aug-cc-pwCVnZ less its highest diffuse shell for the heavier p block, with core potentials from Cu on. The d block's outer cores and the heavier p block's d shells are correlated, and other cores are frozen. On 14 small reactions of ours, the local approximation was 0.014 eV (0.6% of their mean size) from canonical CCSD(T) on average, and at most 0.04 eV (3%), and bound every complex a little too weakly.", "charges_and_bond_orders": "Charges, Wiberg's bond orders (both in intrinsic atomic orbitals) and frontier levels are ωB97M-V's in SMD. Atoms are numbered by their lines in that point's own structure, and angles are in degrees.", "free_energies": "A free energy adds to each method's energy the zero-point and thermal terms of a rigid rotor and harmonic oscillator, with Grimme's free-rotor entropy for soft modes, at 1 mol/L. Each state is the lowest arrangement that was found for it, with no symmetry number or entropy of conformers, so values are for one bond. Changes of conformer and of hydrogen bonds, the moves of protons away from an intermediate's centre or within the reactants' and products' complexes, and a metal's uptake of water are all taken to be fast.", "barriers_and_rates": "The barrier is the largest rise in free energy along the path, from the separate reactants, their complex, or any intermediate that is reached before that rise's top. B3LYP-D4, with estimated thermal terms, judges which minima off the path are so reached. But where such a minimum seemed deep enough to raise the barrier, and its way in lay within about 30 kJ/mol of that top, ωB97M-V at 25 °C settles it for all methods. Every method's barrier is along the path that is lowest by ωB97M-V, which needn't be its own lowest. Rates are Eyring's, with no tunnelling or recrossing. The continuum is that of pure water at 25 °C at every temperature, which is a rough stand-in for a hot or concentrated bath, and its own entropy is counted in the energy. Bringing molecules together costs a gas's entropy here, so a barrier from the separate reactants probably grows too fast with temperature, by roughly 15 kJ/mol in 100 K, and these rates give no reliable activation energy."}, "known_errors": "These calculations missed their check against measurements, in every method. On 31 measured rates of molecules in water, ωB97M-V's barriers are 13 kJ/mol (17%) off on average, which is over a hundredfold in rate. It orders 49 of 53 clearly different pairs of molecules' rates rightly, but its differences are about as far off as the measured ones are large. Against 19 etch rates of Si, Ge and their compounds, each taken as one site's barrier, it's 27 kJ/mol (30%) off, and orders only 16 of 21 clear pairs rightly, so it doesn't predict selectivities. Its 22 activation energies are 30 kJ/mol (51%) too low on average. No molecule tested an oxidation, fluoride's attack on Si, or any bond of Si or Ge but Si–O, and nothing tested HfO₂, ZrO₂, a low-k film or any III–V compound but AlN. For Si–O bonds, ωB97M-V's barriers are 13 kJ/mol (19%) too high on average for four methylsiloxanes with H₃O⁺ and OH⁻, but 30 (30%) too low against six etch rates of silica. Water's own path also runs in such a bath, so a barrier above water's doesn't mean that this etchant slows the step. In our own tests, three new searches in place of the one, with an earlier and less thorough way of following them up, moved 102 barriers by 4 kJ/mol (6%) on average, 13 of them by over 10, and by at most 26. Converging and vibrating the structures again in a triple-zeta basis on every atom moved 21 smaller cases' barriers by 1.2 kJ/mol (1.4%) on average, and by at most 4. The forces leave out the grid's response. Adding it, on a finer grid, moved 34 structures' free energies by 0.3 kJ/mol on average (0.4% of a typical barrier), and by at most 3.", "separate_reactants": {"about": "The zero of every level is the cluster alone at 1 mol/L, and the etchant together with its waters at 1 mol/L, each in the continuum. The etchant's waters are arranged as in a further search, for forms with fewer hydrogen bonds, whose softer vibrations lower the free energy. ", "cluster": {"centre": "Si2", "centre's_charge": 2.03, "centre's_neighbours": [{"atoms": "Si2–O5", "group": "O(Si), which leaves", "length_ang": 1.601, "bond_order": 0.75, "charge": -1.02, "hydrogen_bonds_accepted": 0}, {"atoms": "Si2–O1", "group": "OH", "length_ang": 1.622, "bond_order": 0.77, "charge": -0.91, "hydrogen_bonds_accepted": 0, "angle_from_the_leaving_atom": 113}, {"atoms": "Si2–O3", "group": "OH", "length_ang": 1.62, "bond_order": 0.77, "charge": -0.91, "hydrogen_bonds_accepted": 0, "angle_from_the_leaving_atom": 109}, {"atoms": "Si2–F4", "group": "F", "length_ang": 1.611, "bond_order": 0.62, "charge": -0.59, "hydrogen_bonds_accepted": 0, "angle_from_the_leaving_atom": 107}], "highest_filled_eV": -11.373, "lowest_empty_eV": 0.613, "imaginary_modes_counted_as_real_per_cm": ["38i"]}, "etchant_with_its_waters": {"molecules": "OH⁻ + 6 H₂O", "highest_filled_eV": -10.06}}, "mechanism": "associative: the centre takes a new group, and the bond breaks afterwards", "lowest_path_found": [{"point": "the reactants' complex", "molecules": "Si₂H₄O₃F⁻ + 7 H₂O", "free_energy_at_25_C_kJ_per_mol": {"ωB97M-V": -26.6, "PBE0-D3(BJ)": -30.2, "r²SCAN-D4": -32.0, "LC-ωPBE-D3(BJ)": -20.9, "ωB97M-V in C-PCM": -31.3}, "energy_without_thermal_terms_by_ωB97M-V_kJ_per_mol": -113.4, "centre": "Si2", "centre's_charge": 1.93, "centre's_neighbours": [{"atoms": "Si2–O5", "group": "O(Si), which leaves", "length_ang": 1.633, "bond_order": 0.7, "charge": -1.02, "hydrogen_bonds_accepted": 0}, {"atoms": "Si2–O1", "group": "O", "length_ang": 1.582, "bond_order": 0.94, "charge": -1.05, "hydrogen_bonds_accepted": 3, "angle_from_the_leaving_atom": 114}, {"atoms": "Si2–O3", "group": "OH", "length_ang": 1.639, "bond_order": 0.74, "charge": -0.92, "hydrogen_bonds_accepted": 1, "angle_from_the_leaving_atom": 105}, {"atoms": "Si2–F4", "group": "F", "length_ang": 1.629, "bond_order": 0.6, "charge": -0.6, "hydrogen_bonds_accepted": 0, "angle_from_the_leaving_atom": 104}]}, {"point": "saddle 1", "what": "Between the two ends of its descents, Si2–O10 forms.", "unstable_mode_per_cm": "112i", "that_mode_mostly_changes": ["Si2–O10"], "free_energy_at_25_C_kJ_per_mol": {"ωB97M-V": 19.2, "PBE0-D3(BJ)": 23.4, "r²SCAN-D4": 16.9, "LC-ωPBE-D3(BJ)": 25.8, "ωB97M-V in C-PCM": 17.1}, "energy_without_thermal_terms_by_ωB97M-V_kJ_per_mol": -62.3, "centre": "Si2", "centre's_charge": 1.89, "centre's_neighbours": [{"atoms": "Si2–O5", "group": "O(Si), which leaves", "length_ang": 1.657, "bond_order": 0.67, "charge": -1.03, "hydrogen_bonds_accepted": 0}, {"atoms": "Si2–O1", "group": "O", "length_ang": 1.597, "bond_order": 0.89, "charge": -1.03, "hydrogen_bonds_accepted": 3, "angle_from_the_leaving_atom": 117}, {"atoms": "Si2–O3", "group": "OH", "length_ang": 1.666, "bond_order": 0.71, "charge": -0.92, "hydrogen_bonds_accepted": 0, "angle_from_the_leaving_atom": 117}, {"atoms": "Si2–F4", "group": "F", "length_ang": 1.697, "bond_order": 0.52, "charge": -0.63, "hydrogen_bonds_accepted": 0, "angle_from_the_leaving_atom": 95}, {"atoms": "Si2–O10", "group": "OH₂", "length_ang": 2.201, "bond_order": 0.24, "charge": -0.75, "hydrogen_bonds_accepted": 0, "angle_from_the_leaving_atom": 81}]}, {"point": "intermediate 1", "what": "an adduct", "molecules": "Si₂H₆O₄F⁻ + 6 H₂O", "free_energy_at_25_C_kJ_per_mol": {"ωB97M-V": 18.3, "PBE0-D3(BJ)": 21.0, "r²SCAN-D4": 13.9, "LC-ωPBE-D3(BJ)": 22.9, "ωB97M-V in C-PCM": 16.8}, "energy_without_thermal_terms_by_ωB97M-V_kJ_per_mol": -65.1, "centre": "Si2", "centre's_charge": 1.87, "centre's_neighbours": [{"atoms": "Si2–O5", "group": "O(Si), which leaves", "length_ang": 1.669, "bond_order": 0.65, "charge": -1.03, "hydrogen_bonds_accepted": 0}, {"atoms": "Si2–O1", "group": "O", "length_ang": 1.607, "bond_order": 0.87, "charge": -1.03, "hydrogen_bonds_accepted": 3, "angle_from_the_leaving_atom": 118}, {"atoms": "Si2–O3", "group": "OH", "length_ang": 1.674, "bond_order": 0.71, "charge": -0.92, "hydrogen_bonds_accepted": 0, "angle_from_the_leaving_atom": 119}, {"atoms": "Si2–F4", "group": "F", "length_ang": 1.724, "bond_order": 0.49, "charge": -0.64, "hydrogen_bonds_accepted": 0, "angle_from_the_leaving_atom": 93}, {"atoms": "Si2–O10", "group": "OH₂", "length_ang": 2.02, "bond_order": 0.32, "charge": -0.73, "hydrogen_bonds_accepted": 0, "angle_from_the_leaving_atom": 83}]}, {"point": "saddle 2", "what": "Between the two ends of its descents, H28 moves from O13 to O1.", "unstable_mode_per_cm": "648i", "that_mode_mostly_changes": ["O13–H28", "O1–H28"], "free_energy_at_25_C_kJ_per_mol": {"ωB97M-V": 30.4, "PBE0-D3(BJ)": 26.2, "r²SCAN-D4": 16.8, "LC-ωPBE-D3(BJ)": 32.9, "ωB97M-V in C-PCM": 25.7}, "energy_without_thermal_terms_by_ωB97M-V_kJ_per_mol": -54.6, "note": "By ωB97M-V, with the thermal terms, it lies under a neighbouring minimum, and so is no barrier from that side.", "centre": "Si2", "centre's_charge": 1.89, "centre's_neighbours": [{"atoms": "Si2–O5", "group": "O(Si), which leaves", "length_ang": 1.664, "bond_order": 0.67, "charge": -1.03, "hydrogen_bonds_accepted": 0}, {"atoms": "Si2–O1", "group": "OH", "length_ang": 1.623, "bond_order": 0.82, "charge": -0.98, "hydrogen_bonds_accepted": 1, "angle_from_the_leaving_atom": 119}, {"atoms": "Si2–O3", "group": "OH", "length_ang": 1.683, "bond_order": 0.68, "charge": -0.89, "hydrogen_bonds_accepted": 1, "angle_from_the_leaving_atom": 120}, {"atoms": "Si2–F4", "group": "F", "length_ang": 1.722, "bond_order": 0.49, "charge": -0.64, "hydrogen_bonds_accepted": 0, "angle_from_the_leaving_atom": 93}, {"atoms": "Si2–O10", "group": "OH₂", "length_ang": 1.947, "bond_order": 0.36, "charge": -0.73, "hydrogen_bonds_accepted": 0, "angle_from_the_leaving_atom": 85}], "other_changing_bonds": [{"atoms": "O1–H28", "length_ang": 1.163, "bond_order": 0.47}, {"atoms": "O13–H28", "length_ang": 1.261, "bond_order": 0.39}]}, {"point": "intermediate 2", "what": "an adduct", "molecules": "Si₂H₇O₄F + OH⁻ + 5 H₂O", "free_energy_at_25_C_kJ_per_mol": {"ωB97M-V": 32.2, "PBE0-D3(BJ)": 28.9, "r²SCAN-D4": 19.3, "LC-ωPBE-D3(BJ)": 36.6, "ωB97M-V in C-PCM": 24.2}, "energy_without_thermal_terms_by_ωB97M-V_kJ_per_mol": -62.2, "centre": "Si2", "centre's_charge": 1.9, "centre's_neighbours": [{"atoms": "Si2–O5", "group": "O(Si), which leaves", "length_ang": 1.66, "bond_order": 0.67, "charge": -1.03, "hydrogen_bonds_accepted": 0}, {"atoms": "Si2–O1", "group": "OH", "length_ang": 1.644, "bond_order": 0.76, "charge": -0.93, "hydrogen_bonds_accepted": 1, "angle_from_the_leaving_atom": 118}, {"atoms": "Si2–O3", "group": "OH", "length_ang": 1.68, "bond_order": 0.69, "charge": -0.89, "hydrogen_bonds_accepted": 1, "angle_from_the_leaving_atom": 121}, {"atoms": "Si2–F4", "group": "F", "length_ang": 1.717, "bond_order": 0.5, "charge": -0.64, "hydrogen_bonds_accepted": 0, "angle_from_the_leaving_atom": 93}, {"atoms": "Si2–O10", "group": "OH₂", "length_ang": 1.9, "bond_order": 0.4, "charge": -0.73, "hydrogen_bonds_accepted": 0, "angle_from_the_leaving_atom": 86}]}, {"point": "saddle 3", "what": "Between the two ends of its descents, H19 moves from O7 to O13 and H27 moves from O10 to O7.", "unstable_mode_per_cm": "941i", "that_mode_mostly_changes": ["O13–H19", "O7–H19"], "free_energy_at_25_C_kJ_per_mol": {"ωB97M-V": 29.7, "PBE0-D3(BJ)": 24.2, "r²SCAN-D4": 12.9, "LC-ωPBE-D3(BJ)": 32.1, "ωB97M-V in C-PCM": 22.4}, "energy_without_thermal_terms_by_ωB97M-V_kJ_per_mol": -56.0, "note": "By ωB97M-V, with the thermal terms, it lies under a neighbouring minimum, and so is no barrier from that side.", "centre": "Si2", "centre's_charge": 1.9, "centre's_neighbours": [{"atoms": "Si2–O5", "group": "O(Si), which leaves", "length_ang": 1.662, "bond_order": 0.67, "charge": -1.02, "hydrogen_bonds_accepted": 0}, {"atoms": "Si2–O1", "group": "OH", "length_ang": 1.658, "bond_order": 0.73, "charge": -0.92, "hydrogen_bonds_accepted": 1, "angle_from_the_leaving_atom": 118}, {"atoms": "Si2–O3", "group": "OH", "length_ang": 1.682, "bond_order": 0.69, "charge": -0.89, "hydrogen_bonds_accepted": 1, "angle_from_the_leaving_atom": 122}, {"atoms": "Si2–F4", "group": "F", "length_ang": 1.724, "bond_order": 0.49, "charge": -0.64, "hydrogen_bonds_accepted": 0, "angle_from_the_leaving_atom": 92}, {"atoms": "Si2–O10", "group": "OH₂", "length_ang": 1.855, "bond_order": 0.44, "charge": -0.75, "hydrogen_bonds_accepted": 0, "angle_from_the_leaving_atom": 87}], "other_changing_bonds": [{"atoms": "O7–H19", "length_ang": 1.21, "bond_order": 0.43}, {"atoms": "O7–H27", "length_ang": 1.429, "bond_order": 0.26}, {"atoms": "O10–H27", "length_ang": 1.066, "bond_order": 0.58}, {"atoms": "O13–H19", "length_ang": 1.215, "bond_order": 0.43}]}, {"point": "intermediate 3", "what": "an adduct", "molecules": "Si₂H₆O₄F⁻ + 6 H₂O", "free_energy_at_25_C_kJ_per_mol": {"ωB97M-V": -26.4, "PBE0-D3(BJ)": -20.2, "r²SCAN-D4": -26.2, "LC-ωPBE-D3(BJ)": -17.9, "ωB97M-V in C-PCM": -32.0}, "energy_without_thermal_terms_by_ωB97M-V_kJ_per_mol": -125.8, "centre": "Si2", "centre's_charge": 1.9, "centre's_neighbours": [{"atoms": "Si2–O5", "group": "O(Si), which leaves", "length_ang": 1.775, "bond_order": 0.52, "charge": -1.02, "hydrogen_bonds_accepted": 1}, {"atoms": "Si2–O1", "group": "OH", "length_ang": 1.682, "bond_order": 0.69, "charge": -0.91, "hydrogen_bonds_accepted": 0, "angle_from_the_leaving_atom": 90}, {"atoms": "Si2–O3", "group": "OH", "length_ang": 1.693, "bond_order": 0.66, "charge": -0.89, "hydrogen_bonds_accepted": 1, "angle_from_the_leaving_atom": 91}, {"atoms": "Si2–F4", "group": "F", "length_ang": 1.726, "bond_order": 0.48, "charge": -0.66, "hydrogen_bonds_accepted": 0, "angle_from_the_leaving_atom": 178}, {"atoms": "Si2–O8", "group": "OH", "length_ang": 1.68, "bond_order": 0.68, "charge": -0.89, "hydrogen_bonds_accepted": 1, "angle_from_the_leaving_atom": 93}]}, {"point": "saddle 4", "what": "Between the two ends of its descents, Si2–O5 breaks.", "unstable_mode_per_cm": "123i", "that_mode_mostly_changes": ["Si2–O5"], "free_energy_at_25_C_kJ_per_mol": {"ωB97M-V": 12.8, "PBE0-D3(BJ)": 17.5, "r²SCAN-D4": 8.8, "LC-ωPBE-D3(BJ)": 21.3, "ωB97M-V in C-PCM": 13.0}, "energy_without_thermal_terms_by_ωB97M-V_kJ_per_mol": -75.3, "centre": "Si2", "centre's_charge": 1.93, "centre's_neighbours": [{"atoms": "Si2–O5", "group": "O(Si), which leaves", "length_ang": 2.349, "bond_order": 0.21, "charge": -1.04, "hydrogen_bonds_accepted": 2}, {"atoms": "Si2–O1", "group": "OH", "length_ang": 1.644, "bond_order": 0.74, "charge": -0.9, "hydrogen_bonds_accepted": 1, "angle_from_the_leaving_atom": 85}, {"atoms": "Si2–O3", "group": "OH", "length_ang": 1.639, "bond_order": 0.74, "charge": -0.9, "hydrogen_bonds_accepted": 1, "angle_from_the_leaving_atom": 86}, {"atoms": "Si2–F4", "group": "F", "length_ang": 1.649, "bond_order": 0.55, "charge": -0.63, "hydrogen_bonds_accepted": 0, "angle_from_the_leaving_atom": 175}, {"atoms": "Si2–O7", "group": "OH", "length_ang": 1.646, "bond_order": 0.75, "charge": -0.9, "hydrogen_bonds_accepted": 0, "angle_from_the_leaving_atom": 81}]}, {"point": "the products' complex", "molecules": "SiH₃O₃F + SiH₃O⁻ + 6 H₂O", "free_energy_at_25_C_kJ_per_mol": {"ωB97M-V": -15.9, "PBE0-D3(BJ)": -26.2, "r²SCAN-D4": -30.9, "LC-ωPBE-D3(BJ)": -9.7, "ωB97M-V in C-PCM": -24.4}, "energy_without_thermal_terms_by_ωB97M-V_kJ_per_mol": -107.5, "centre": "Si2", "centre's_charge": 1.98, "centre's_neighbours": [{"atoms": "Si2–O5", "group": "O(Si), which leaves", "length_ang": 3.655, "bond_order": 0, "charge": -1.02, "hydrogen_bonds_accepted": 3}, {"atoms": "Si2–O1", "group": "OH", "length_ang": 1.625, "bond_order": 0.78, "charge": -0.94, "hydrogen_bonds_accepted": 0}, {"atoms": "Si2–O3", "group": "OH", "length_ang": 1.614, "bond_order": 0.8, "charge": -0.94, "hydrogen_bonds_accepted": 1}, {"atoms": "Si2–F4", "group": "F", "length_ang": 1.617, "bond_order": 0.61, "charge": -0.6, "hydrogen_bonds_accepted": 0}, {"atoms": "Si2–O8", "group": "OH", "length_ang": 1.626, "bond_order": 0.77, "charge": -0.93, "hydrogen_bonds_accepted": 1}]}], "barrier": {"at_25_C_kJ_per_mol": {"ωB97M-V": 58.7, "PBE0-D3(BJ)": 59.1, "r²SCAN-D4": 51.3, "LC-ωPBE-D3(BJ)": 57.4, "ωB97M-V in C-PCM": 57.0}, "range_over_the_methods_kJ_per_mol": 7.8, "that_range_as_percent_of_ωB97M-V's_barrier": 13, "by_ωB97M-V_it_runs": "from the reactants' complex to intermediate 2", "its_parts_by_ωB97M-V_kJ_per_mol": {"energy_in_a_vacuum": 54.6, "the_continuum": -3.5, "zero_point_energy": -0.8, "thermal_enthalpy": -6.2, "minus_T_times_entropy": 14.7}, "the_same_rise_by_the_structures'_B3LYP-D4_kJ_per_mol": 68.9}, "rates": [{"celsius": 25, "barrier_by_ωB97M-V_kJ_per_mol": 58.7, "log10_of_the_rate_per_second_with_1_mol_per_L_of_etchant": {"ωB97M-V": 2.5, "PBE0-D3(BJ)": 2.4, "r²SCAN-D4": 3.8, "LC-ωPBE-D3(BJ)": 2.7, "ωB97M-V in C-PCM": 2.8}, "log10_of_the_dilute_rate_constant_from_the_separate_reactants_by_ωB97M-V_L_per_mol_s": 7.2}, {"celsius": 80, "barrier_by_ωB97M-V_kJ_per_mol": 60.7, "log10_of_the_rate_per_second_with_1_mol_per_L_of_etchant": {"ωB97M-V": 3.9, "PBE0-D3(BJ)": 3.8, "r²SCAN-D4": 5.0, "LC-ωPBE-D3(BJ)": 4.1, "ωB97M-V in C-PCM": 4.2}}], "another_path": {"mechanism": "associative: the centre takes a new group, and the bond breaks afterwards", "points": ["the reactants' complex", {"point": "saddle 5", "what": "Between the two ends of its descents, Si2–O10 forms and H28 moves from O13 to O1.", "unstable_mode_per_cm": "160i", "that_mode_mostly_changes": ["Si2–O10", "O13–H28"], "free_energy_at_25_C_kJ_per_mol": {"ωB97M-V": 31.9, "PBE0-D3(BJ)": 31.0, "r²SCAN-D4": 21.6, "LC-ωPBE-D3(BJ)": 39.4, "ωB97M-V in C-PCM": 23.3}, "energy_without_thermal_terms_by_ωB97M-V_kJ_per_mol": -54.5, "note": "By ωB97M-V, with the thermal terms, it lies under a neighbouring minimum, and so is no barrier from that side.", "centre": "Si2", "centre's_charge": 1.92, "centre's_neighbours": [{"atoms": "Si2–O5", "group": "O(Si), which leaves", "length_ang": 1.641, "bond_order": 0.69, "charge": -1.02, "hydrogen_bonds_accepted": 0}, {"atoms": "Si2–O1", "group": "OH", "length_ang": 1.616, "bond_order": 0.81, "charge": -0.94, "hydrogen_bonds_accepted": 1, "angle_from_the_leaving_atom": 118}, {"atoms": "Si2–O3", "group": "OH", "length_ang": 1.66, "bond_order": 0.71, "charge": -0.89, "hydrogen_bonds_accepted": 1, "angle_from_the_leaving_atom": 118}, {"atoms": "Si2–F4", "group": "F", "length_ang": 1.666, "bond_order": 0.54, "charge": -0.62, "hydrogen_bonds_accepted": 0, "angle_from_the_leaving_atom": 98}, {"atoms": "Si2–O10", "group": "OH₂", "length_ang": 2.238, "bond_order": 0.23, "charge": -0.76, "hydrogen_bonds_accepted": 0, "angle_from_the_leaving_atom": 82}], "other_changing_bonds": [{"atoms": "O1–H28", "length_ang": 1.075, "bond_order": 0.57}, {"atoms": "O13–H28", "length_ang": 1.407, "bond_order": 0.28}]}, "intermediate 2", "saddle 3", "intermediate 3", "saddle 4", "the products' complex"], "barrier_at_25_C_kJ_per_mol": {"ωB97M-V": 58.7, "PBE0-D3(BJ)": 61.2, "r²SCAN-D4": 53.6, "LC-ωPBE-D3(BJ)": 60.3, "ωB97M-V in C-PCM": 55.5}}, "net_reaction": {"about": "That bond's reaction with the neutral reagent, between separate molecules in the continuum with no explicit water, each at 1 mol/L but for water, which is pure. Against eight measured equilibria, ωB97M-V's net reactions are 28 kJ/mol (109%) too favourable for the four in which HF replaces a borate's OH, and 6 (47%) off on average for the rest.", "smiles": "O + O[Si](O)(F)O[SiH3] >> O[SiH3] + O[Si](O)(O)F", "free_energy_at_25_C_kJ_per_mol": {"ωB97M-V": 3.5, "PBE0-D3(BJ)": 3.8, "r²SCAN-D4": 2.5, "LC-ωPBE-D3(BJ)": 5.3, "CCSD(T)": 6.0, "ωB97M-V in C-PCM": 4.3}, "energy_without_thermal_terms_by_ωB97M-V_kJ_per_mol": 18.3}, "other_saddles_or_held_points": {"about": "These are the structures' own B3LYP-D4 energies, with no thermal terms, above the reactants' complex. None is on the paths above.", "list": [{"between": ["the reactants' complex", "intermediate 3"], "is_a_saddle": true, "energy_kJ_per_mol": 70.7, "changing_bonds_ang": ["O–H 1.06", "Si–O 2.26", "O–H 1.43"]}]}, "starts_in_the_search": 9960, "series": ["Si–OSiH₃, with OH or F on the centre, in which what changes is the number of F groups on the centre", "Si(OH)₂F–OSiH₃ with each etchant"], "structures_ang": {"the separate cluster": ["O -0.941 -0.602 2.108", "Si -0.196 0.343 1.020", "O 1.367 0.497 1.417", "F -0.907 1.789 1.046", "O -0.298 -0.211 -0.478", "Si 0.208 -0.415 -2.037", "H -1.900 -0.738 2.070", "H 1.624 0.772 2.311", "H -0.472 0.583 -2.893", "H -0.159 -1.785 -2.459", "H 1.676 -0.231 -2.105"], "the reactants' complex": ["O -0.779 0.958 0.351", "Si -0.335 0.401 1.764", "O 1.161 -0.268 1.815", "F -0.334 1.597 2.870", "O -1.338 -0.725 2.388", "Si -2.725 -1.573 2.132", "O 1.005 2.370 -0.997", "O 1.165 -2.431 -0.094", "O 3.130 -1.020 -1.553", "O 3.017 0.998 0.355", "O -0.725 -0.940 -1.524", "O 1.211 0.423 -2.999", "O -3.363 1.519 -0.091", "H -0.815 -0.219 -0.834", "H 1.886 0.218 1.325", "H -2.657 -2.811 2.942", "H -3.896 -0.769 2.557", "H -2.863 -1.922 0.698", "H 0.275 1.911 -0.481", "H 1.207 -1.824 0.673", "H 0.440 -2.054 -0.641", "H 2.523 -1.617 -1.060", "H 2.525 -0.530 -2.159", "H 3.179 0.289 -0.314", "H 0.766 3.307 -1.039", "H -1.627 -1.225 -1.731", "H 2.429 1.631 -0.118", "H -3.713 1.862 0.744", "H 1.189 1.220 -2.423", "H -2.402 1.335 0.095", "H 0.465 -0.113 -2.651"], "saddle 1": ["O -0.951 0.148 0.182", "Si -0.210 0.058 1.594", "O 0.356 1.418 2.373", "F -1.541 -0.148 2.628", "O 0.509 -1.383 1.979", "Si 0.069 -2.755 2.764", "O 1.768 2.908 -0.523", "O -3.589 0.317 0.014", "O 1.819 -1.288 -1.621", "O 1.715 0.356 0.571", "O -0.791 -2.109 -1.179", "O 1.235 0.715 -3.467", "O -0.454 1.866 -1.661", "H -1.342 -2.015 -1.969", "H -0.232 1.715 3.082", "H -0.090 -2.515 4.220", "H -1.202 -3.302 2.227", "H 1.147 -3.753 2.558", "H 0.903 2.709 -0.960", "H -2.596 0.236 0.135", "H -3.968 -0.238 0.710", "H 0.922 -1.689 -1.528", "H 1.699 -0.610 -2.327", "H 1.783 -0.246 -0.215", "H 1.562 3.561 0.162", "H -0.909 -1.249 -0.670", "H 1.790 1.271 0.210", "H -0.670 1.190 -0.924", "H 1.956 1.348 -3.600", "H -1.284 2.306 -1.891", "H 0.594 1.180 -2.871"], "intermediate 1": ["O -0.888 0.270 0.256", "Si 0.014 -0.119 1.527", "O 0.691 1.043 2.525", "F -1.267 -0.423 2.640", "O 0.576 -1.688 1.624", "Si -0.054 -3.084 2.211", "O 2.005 2.790 -0.233", "O -3.483 0.658 0.497", "O 1.628 -1.115 -1.853", "O 1.724 0.184 0.497", "O -1.071 -1.642 -1.546", "O 1.216 1.154 -3.397", "O -0.340 2.149 -1.400", "H -1.050 -0.935 -0.829", "H 0.140 1.229 3.299", "H -0.152 -3.067 3.692", "H -1.399 -3.358 1.642", "H 0.861 -4.182 1.812", "H 1.113 2.759 -0.663", "H -2.491 0.490 0.459", "H -3.750 0.346 1.373", "H 0.702 -1.453 -1.797", "H 1.556 -0.353 -2.475", "H 1.724 -0.309 -0.373", "H 1.903 3.380 0.528", "H -1.341 -2.456 -1.095", "H 1.881 1.138 0.270", "H -0.580 1.404 -0.736", "H 0.688 0.951 -4.183", "H -1.135 2.688 -1.520", "H 0.579 1.550 -2.751"], "saddle 2": ["O -1.121 0.064 -0.043", "Si -0.416 -0.157 1.402", "O 0.218 -1.662 1.809", "F -1.877 -0.511 2.241", "O -0.102 1.170 2.355", "Si -0.940 1.989 3.506", "O 1.597 2.604 -0.341", "O 0.427 -3.389 -0.427", "O 2.092 -1.363 -1.344", "O 1.371 0.158 0.695", "O -1.753 -2.064 -1.539", "O 0.798 -0.098 -3.410", "O -0.341 1.593 -1.756", "H -1.548 -1.256 -0.987", "H -0.402 -2.182 2.342", "H -0.126 3.173 3.877", "H -2.255 2.455 2.999", "H -1.154 1.161 4.719", "H 0.816 2.358 -0.935", "H 0.415 -2.888 0.417", "H -0.374 -3.047 -0.892", "H 1.569 -2.172 -1.131", "H 1.638 -0.962 -2.127", "H 1.647 -0.424 -0.081", "H 1.267 3.300 0.248", "H -1.542 -1.803 -2.447", "H 1.513 1.102 0.393", "H -0.744 0.809 -0.854", "H 0.306 0.574 -2.839", "H -1.087 2.128 -2.060", "H 0.107 -0.661 -3.791"], "intermediate 2": ["O -1.231 0.130 0.024", "Si -0.442 -0.114 1.446", "O 0.163 -1.635 1.822", "F -1.899 -0.454 2.288", "O -0.104 1.203 2.397", "Si -0.898 2.017 3.584", "O 1.530 2.558 -0.392", "O 0.413 -3.438 -0.347", "O 2.043 -1.383 -1.295", "O 1.268 0.180 0.673", "O -1.509 -1.995 -1.769", "O 0.344 -0.480 -3.236", "O -0.299 1.587 -1.878", "H -1.533 -1.298 -1.074", "H -0.453 -2.148 2.367", "H -0.056 3.181 3.951", "H -2.218 2.509 3.118", "H -1.092 1.169 4.786", "H 0.770 2.293 -1.035", "H 0.369 -2.901 0.473", "H -0.319 -3.063 -0.893", "H 1.598 -2.222 -1.034", "H 1.519 -1.068 -2.074", "H 1.559 -0.429 -0.080", "H 1.169 3.261 0.169", "H -0.928 -1.590 -2.451", "H 1.422 1.125 0.349", "H -0.831 0.717 -0.721", "H 0.567 -0.274 -4.155", "H -0.996 2.157 -2.232", "H 0.075 0.404 -2.784"], "saddle 3": ["O -1.255 0.213 -0.042", "Si -0.516 -0.015 1.425", "O -0.022 -1.553 1.893", "F -2.039 -0.268 2.191", "O -0.200 1.326 2.354", "Si -1.047 2.204 3.455", "O 1.682 2.343 -0.411", "O 0.227 -3.466 -0.172", "O 2.061 -1.567 -1.080", "O 1.193 0.185 0.732", "O -1.500 -1.973 -1.787", "O 0.546 -0.640 -3.190", "O -0.018 1.596 -1.957", "H -1.549 -1.251 -1.120", "H -0.695 -2.004 2.424", "H -0.194 3.355 3.842", "H -2.314 2.722 2.882", "H -1.351 1.408 4.669", "H 0.828 2.067 -1.223", "H -0.438 -3.071 -0.785", "H 0.166 -2.886 0.618", "H 1.540 -2.361 -0.817", "H 1.620 -1.259 -1.907", "H 1.510 -0.497 0.066", "H 1.359 3.095 0.106", "H -0.847 -1.623 -2.431", "H 1.428 1.137 0.314", "H -0.773 0.722 -0.759", "H 0.812 -0.522 -4.114", "H -0.549 2.305 -2.346", "H 0.335 0.278 -2.829"], "intermediate 3": ["O 0.364 -3.344 -0.772", "Si 0.632 -1.711 -0.474", "O 1.758 -1.190 0.679", "F 1.913 -1.701 -1.630", "O -0.651 -1.739 0.753", "Si -1.847 -2.822 1.032", "O -2.242 1.049 -0.463", "O -0.149 -0.547 -1.400", "O -0.562 3.225 -1.023", "O 0.676 2.668 1.414", "O -1.076 0.590 2.062", "O 1.269 1.536 -2.309", "O 2.743 1.347 0.080", "H 0.936 -3.708 -1.463", "H 1.373 -1.117 1.564", "H -2.772 -2.209 2.021", "H -2.628 -3.135 -0.193", "H -1.345 -4.095 1.611", "H -2.046 0.966 0.493", "H -0.952 -0.128 -1.014", "H 0.766 0.707 -2.080", "H -0.140 3.136 -0.134", "H -1.746 1.859 -0.728", "H 1.455 2.221 1.005", "H 0.095 1.930 1.707", "H -0.871 -0.299 1.671", "H -1.435 0.420 2.945", "H 1.564 1.432 -3.225", "H 0.065 2.754 -1.614", "H 2.376 1.478 -0.821", "H 2.479 0.425 0.306"], "saddle 4": ["O 0.043 -1.741 -0.349", "Si -1.307 -0.857 -0.663", "O -1.087 0.641 -1.291", "F -1.699 -1.612 -2.075", "O -0.884 0.119 1.432", "Si -1.423 1.526 2.029", "O -2.725 -1.225 0.088", "O 1.608 -0.588 1.627", "O 2.889 0.653 -0.487", "O 0.791 2.391 -0.576", "O 0.234 0.596 -3.743", "O 1.968 -1.155 -2.411", "O -1.170 -1.989 3.142", "H 0.629 -1.470 0.392", "H -0.445 1.282 -0.882", "H -0.342 2.553 2.136", "H -1.982 1.362 3.404", "H -2.503 2.125 1.191", "H -2.746 -0.953 1.017", "H 0.681 -0.205 1.705", "H 1.786 -1.054 2.456", "H 2.580 0.192 0.324", "H 2.653 0.032 -1.216", "H 0.754 2.820 0.292", "H 1.599 1.812 -0.543", "H -0.349 0.637 -2.949", "H -0.310 0.186 -4.432", "H 1.415 -0.576 -2.985", "H 1.328 -1.517 -1.764", "H -1.059 -1.222 2.523", "H -0.929 -2.762 2.611"], "the products' complex": ["O 1.076 -0.327 -3.115", "Si -0.061 -1.016 -2.181", "O 0.549 -1.582 -0.798", "F -0.563 -2.262 -3.081", "O -0.687 -1.523 1.384", "Si -0.973 -2.832 2.291", "O -1.247 2.455 1.079", "O -1.323 -0.013 -1.973", "O 2.225 1.744 -1.785", "O 2.523 0.107 0.333", "O -2.536 0.065 0.343", "O -0.404 2.681 -1.575", "O 0.555 0.649 2.206", "H 1.557 0.452 -2.734", "H 0.009 -1.589 0.101", "H -0.270 -2.769 3.608", "H -2.427 -3.002 2.593", "H -0.523 -4.089 1.622", "H -0.565 1.907 1.530", "H -1.839 -0.015 -1.101", "H -0.804 1.825 -1.833", "H 3.043 2.176 -2.074", "H -0.890 2.604 0.172", "H 1.983 -0.594 -0.091", "H 1.944 0.399 1.075", "H -2.230 0.953 0.641", "H -1.917 -0.566 0.813", "H 0.560 2.508 -1.637", "H 2.445 1.243 -0.952", "H 0.072 -0.206 1.979", "H 0.718 0.621 3.160"], "saddle 5": ["O -1.188 0.053 0.044", "Si -0.626 -0.175 1.542", "O 0.086 -1.611 1.972", "F -2.075 -0.559 2.270", "O -0.261 1.153 2.435", "Si -0.983 2.103 3.569", "O 1.484 2.709 -0.278", "O 0.068 -3.480 -0.272", "O 1.920 -1.565 -1.274", "O 1.434 0.197 0.750", "O -1.696 -1.943 -1.776", "O 0.266 -0.501 -3.204", "O -0.305 1.545 -1.730", "H -1.639 -1.257 -1.068", "H 1.052 -1.616 1.906", "H -0.060 3.223 3.863", "H -2.268 2.643 3.061", "H -1.236 1.335 4.813", "H 0.782 2.347 -0.922", "H -0.015 -2.998 0.574", "H -0.613 -3.055 -0.847", "H 1.373 -2.315 -0.948", "H 1.405 -1.211 -2.039", "H 1.644 -0.392 -0.022", "H 2.259 2.910 -0.823", "H -1.093 -1.583 -2.461", "H 1.548 1.127 0.425", "H -0.777 0.717 -0.694", "H 0.516 -0.257 -4.107", "H -1.039 2.093 -2.043", "H 0.038 0.366 -2.715"]}, "run_times": ["search by a learned potential (OrbMol-v2) plus a model of solvation (31 atoms): 649 s on 32 vCPUs (AMD EPYC).", "convergence of saddles, with the descents to their ends, by B3LYP-D4 in C-PCM water, in PySCF, 6 runs (31 atoms): 677 to 1,189 s each on 16 vCPUs (AMD EPYC, Intel Xeon).", "relaxation of the lowest candidates by B3LYP-D4 in C-PCM water, in PySCF, 5 runs (31 atoms): 301 to 573 s each on 16 vCPUs (AMD EPYC, Intel Xeon).", "vibrations by B3LYP-D4 in C-PCM water, in PySCF, 10 runs (31 atoms): 581 to 908 s each on 32 vCPUs (AMD EPYC, Intel Xeon).", "def2-TZVPD single points in PySCF, in four functionals in SMD water, and in ωB97M-V also in C-PCM and a vacuum, 12 runs (31 atoms): 576 to 1,382 s each on 8 vCPUs (AMD EPYC, Intel Xeon).", "search by a learned potential (OrbMol-v2) plus a model of solvation, 2 runs (11 to 20 atoms): 97 to 803 s each on 16 vCPUs (AMD EPYC).", "relaxation of the lowest candidates by B3LYP-D4 in C-PCM water, in PySCF, 5 runs (3 to 20 atoms): 17 to 267 s each on 4 vCPUs (AMD EPYC).", "vibrations by B3LYP-D4 in C-PCM water, in PySCF, 4 runs (3 to 11 atoms): 7 to 245 s each on 4 vCPUs (AMD EPYC).", "vibrations by B3LYP-D4 in C-PCM water, in PySCF (20 atoms): 323 s on 16 vCPUs (AMD EPYC).", "search by a learned potential (OrbMol-v2) plus a model of solvation, 3 runs (3 to 8 atoms): 10 to 142 s each on 4 vCPUs (AMD EPYC).", "def2-TZVPD single points in PySCF, in four functionals in SMD water, and in ωB97M-V also in C-PCM and a vacuum, 5 runs (3 to 20 atoms): 18 to 290 s each on 4 vCPUs (AMD EPYC)."]}